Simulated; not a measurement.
{"formula": "ZrC0.733N0.267", "space_group": "Fm-3m", "property": "random alloy", "of": {"alloy": "ZrC1-xNx", "x": 0.267}, "method": {"name": "r²SCAN on a special quasirandom cell of 60 atoms, at 0 K and without the entropy of mixing", "program": "The DFT code, and icet 4.0 for the arrangement", "known_error": "We have no test on such alloys, and in our tests on eight alloys of two metals, the mixing energy missed the measured or fitted one by 17 meV per atom on average, and by 48 in Cu–Au."}, "notes": ["Neither end member was found to have moments, and the cell was calculated without spin.", "The distances are means over each shared site's 6 nearest atoms.", "The formation energy is relative to ω-Zr (lower in r²SCAN than its usual form), graphite and N₂ molecules."], "values": {"mixing_energy_meV_per_atom": -49.9, "interaction_parameter_eV_per_shared_site": -0.51, "formation_energy_eV_per_atom": -1.302, "density_g_per_cm3": 6.72, "volume_Å3_per_atom": 12.81, "volume_above_vegards_law_percent": 0.1, "mean_nearest_neighbour_distances_Å": {"Zr–C": 2.34, "Zr–N": 2.35}}, "structure": {"cell": {"a": 4.68}, "sites": [["Zr", "4a", 0, 0, 0], [{"C": 0.733, "N": 0.267}, "4b", 0.5, 0.5, 0.5]], "relaxed_in": "r²SCAN", "starting_structure": "one between the relaxed ZrC and ZrN, both begun in the structure of ZrC, which is a measured one from the Crystallography Open Database"}, "ground_state": {"method": "r²SCAN", "program": "dft", "energy_above_hull_meV_per_atom": 1}, "notes_on_the_results": {"notes": ["Among measured and predicted phases the hull is of Zr4C3N (Pm-3m) and Zr3C2N (C2/c), and lies 51 meV per atom below the end members in this structure, from which the mixing energy is taken.", "The mixing energy takes the end members on the cell's own k-points, and would be −49.8 meV per atom with them on their usual meshes. In our tests on small cells of metals, the k-points left errors of up to 4 meV per atom in the mixing energy.", "The structure is the supercell's average, in ZrC's symmetry, and the atoms lie up to 0.04 Å from its sites. A learned potential took the relaxation's first steps, and DFT finished it."]}, "run_times": {"this_property": ["r²SCAN single point, 10 runs (2 atoms): from 2 s (2,000 k-points, spin-polarised, light settings) to 18 s (4,500 k-points) on 4 vCPUs, summing to 61 s.", "r²SCAN single point (60 atoms, 150 k-points): 4.2 min on 16 vCPUs (AMD EPYC).", "r²SCAN relaxation, 4 runs (2 atoms): from 6 s (20×20×20 k-mesh, 4 steps) to 9 s (20×20×20 k-mesh, 5 steps) on 4 vCPUs, summing to 30 s.", "r²SCAN relaxation (60 atoms, 4×4×4 k-mesh, 4 steps): 2.1 min on 16 vCPUs (AMD EPYC).", "r²SCAN single point with band energies, 2 runs (2 atoms, 12×12×12 k-mesh, bands at 256 k-points): 3 to 6 s each on 4 vCPUs (AMD EPYC).", "The learned potential PET-MAD, first guess at the structure, which DFT may not use (2 atoms): 10 s on 4 vCPUs (AMD EPYC).", "The learned potential PET-MAD, relaxations of the shaken end members, with the choice of their supercell (60 atoms): 30 s on 4 vCPUs (Intel Xeon).", "icet and the learned potential PET-MAD, search for a special quasirandom structure, and its relaxation to start DFT from (60 atoms): 19 s on 4 vCPUs (Intel Xeon).", "Together these used 1.9 vCPU-hours.", "Its runs, timed or not, include those on its pure end members."]}}